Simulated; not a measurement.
{"formula": "La3MgPt", "space_group": "C2/m", "property": "plasma frequency and Fermi velocity", "method": {"name": "r²SCAN", "program": "The DFT code and BoltzTraP2 26.3.1", "known_error": "In our tests on 28 metals, its plasma frequencies missed the measured ones by 13% in the median and were mostly too high, most of all in the magnets Fe and FeSn, at 1.7 and 2.6 times the measured."}, "notes": ["BoltzTraP2 interpolated the bands from 4667 irreducible k-points. The sums over the Fermi surface are at 300 K, without spin–orbit coupling. The plasma frequency is Drude's, unscreened. All electrons are taken to have one mean free path λ, which isn't calculated. Correlations that make electrons heavier are left out."], "values": {"plasma_frequency_eV": 2.41, "rms_fermi_velocity_1e5_m_per_s": 2.73, "resistivity_times_mean_free_path_1e-16_ohm_m2": 25.5, "lowest_plasma_frequency_eV": 2.29, "highest_plasma_frequency_eV": 2.5, "resistivity_times_mean_free_path_along_best_axis_1e-16_ohm_m2": 24.2, "resistivity_times_mean_free_path_along_worst_axis_1e-16_ohm_m2": 28.3}, "structure": {"cell": {"a": 10.319, "b": 7.244, "c": 9.534, "beta": 120.95}, "sites": [["La", "4i", 0.0827, 0, 0.7625], ["La", "4i", 0.2968, 0, 0.1953], ["La", "4i", 0.2974, 0, 0.5877], ["Mg", "4g", 0, 0.3003, 0], ["Pt", "4h", 0, 0.2831, 0.5]], "relaxed_in": "r²SCAN", "starting_structure": "a calculated one from the Alexandria database"}, "ground_state": {"method": "r²SCAN", "program": "dft", "energy_above_hull_meV_per_atom": 70, "magnetic_order": "none"}, "notes_on_the_results": {"notes": ["The plasma frequency is 2.50 eV along b, 2.43 at 9° from the normal to the ab plane and 2.29 at 9° from a, with a root mean square of 2.41. On their own k-mesh, these sums have 0.91 states per eV and atom at the Fermi level.", "The resistivity times λ is 24.2 × 10⁻¹⁶ Ω m² along b, 24.5 at 14° from the normal to the ab plane and 28.3 at 14° from a, with a harmonic mean of 25.5."]}, "run_times": {"this_property": ["r²SCAN single point with band energies, 12 runs (10 atoms, 189 k-points): from 15 s (bands at 76 k-points) to 97 s (bands at 1,556 k-points) on 16 vCPUs, summing to 10 min.", "BoltzTraP2, band interpolation and Boltzmann transport, 4 runs (10 atoms): from 6 s (7 bands, 76 irreducible k-points) to 23 s (8 bands, 1,628 irreducible k-points) on 4 vCPUs (AMD EPYC), summing to 43 s.", "BoltzTraP2, band interpolation and Boltzmann transport (10 atoms, 8 bands, 4,667 irreducible k-points): 51 s on 32 vCPUs (Intel Xeon).", "Together these used 3.2 vCPU-hours."]}}